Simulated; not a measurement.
{"formula": "Ce3FeAlS7", "space_group": "P6_3", "property": "effective masses", "method": {"name": "r²SCAN without spin–orbit coupling or phonons, as the bare bands' conductivity masses, averaged over each edge's carriers at 300 K", "program": "The DFT code and BoltzTraP2 26.3.1"}, "notes": ["A carrier's mass is the harmonic mean over directions.", "The distance to the next band is the least at one k-point, among the states within 0.1 eV of the edge.", "The masses are averaged over magnetic domains.", "A density-of-states mass is that of one band with both spins which would hold as many carriers.", "The moments are held in their order, which a real crystal may have lost at 300 K. Another order, even of nearly the same energy, can halve or double a heavy mass.", "Values are capped at 50 mₑ. A heavier mass is only rough, and the interpolation's noise can make it far too light.", "The remaining notes are on the crystal's structure and ground state.", "r²SCAN leaves the 4f electron of trivalent Ce at the Fermi level, which can make an insulator a metal. A partly filled 4f shell has several states in r²SCAN, and a calculation can end in one that is up to 0.1 eV per atom above the lowest.", "Beside the open 4f shell of trivalent Ce, Eu or Yb, the gap in r²SCAN usually opens at the 4f levels, and was 4 to 8 times too narrow in our tests on five oxides.", "r²SCAN can choose the wrong magnetic order, or give one to a crystal that really has none."], "caution": "Some of these results are doubtful; see the notes after them.", "structure": {"cell": {"a": 10.041, "c": 6.113}, "sites": [["Ce", "6c", 0.1444, 0.3741, 0], ["Fe", "2a", 0, 0, 0.3035], ["Al", "2b", "1/3", "2/3", 0.422], ["S", "2b", "1/3", "2/3", 0.7856], ["S", "6c", 0.0913, 0.2307, 0.5613], ["S", "6c", 0.0983, 0.5778, 0.2759]], "relaxed_in": "r²SCAN", "starting_structure": "a calculated one from the Materials Project"}, "values": {"electron_mass_mₑ": 8.7, "electron_masses_by_direction_mₑ": {"in the ab plane": "over 50", "along c": 3.1}, "electron_density_of_states_mass_mₑ": 8.2, "effective_density_of_conduction_states_at_300_K_per_cm3": 5.8e+20, "conduction_bottom_at": "L", "distance_to_the_next_conduction_band_of_its_spin_eV": 0.2, "distance_to_the_conduction_bottom_of_the_other_spin_eV": 0.01, "hole_mass_mₑ": "over 50", "hole_masses_by_direction_mₑ": {"in the ab plane": "over 50", "along c": "over 50"}, "hole_density_of_states_mass_mₑ": 20, "effective_density_of_valence_states_at_300_K_per_cm3": 2.3e+21, "valence_top_at": "A", "distance_to_the_next_valence_band_of_its_spin_eV": 0.01, "distance_to_the_valence_top_of_the_other_spin_eV": 0.02}, "ground_state": {"method": "r²SCAN", "program": "dft", "energy_above_hull_meV_per_atom": 0, "magnetic_order": "ferrimagnetic"}, "notes_on_the_results": {"notes": ["Electrons, whose edge lies at L: 110 mₑ in the ab plane and 3.07 along c, with a harmonic mean of 8.70. Their density-of-states mass, that of one band with both spins which would hold as many carriers as all their valleys do, is 8.16 mₑ. At the edge's own wavevector, the next band of its spin lies 0.28 eV higher. Among the states within 0.1 eV of the edge, that vertical distance falls to about 0.20 eV. The other spin's edge lies about 0.01 eV higher.", "The valence band comes within 0.02 eV of its top at L too.", "Holes, whose edge lies at A: 570 mₑ in the ab plane and 230 along c, with a harmonic mean of 380. Their band comes within 0.02 eV of that edge at L, where the gap counts as direct. Their density-of-states mass, that of one band with both spins which would hold as many carriers as all their valleys do, is 20.2 mₑ. At the edge's own wavevector, the next band of its spin lies 0.08 eV lower. Among the states within 0.1 eV of the edge, that vertical distance falls to about 0.01 eV. The other spin's edge lies about 0.02 eV lower.", "HSE06 puts the valence top at M, so the holes' masses may differ from these.", "The gap of these bands, 0.48 eV, is well under HSE06's, 2.55, but HSE06 can overstate the gaps of such compounds, so either may be the nearer.", "The real crystal may be a metal, without these band edges.", "The conduction band may be cerium's 4f, which r²SCAN misplaces.", "The remaining notes are on the crystal's structure and ground state.", "Its opposed Ce and Fe moments are equal, as in an antiferromagnet, and it counts as ferrimagnetic only because the cell that was calculated lacks the symmetry that relates their sites in the structure that is given.", "In its magnetic order, a distortion strains the crystal by up to 0.6% and shifts atoms by up to 0.05 Å, which is averaged out in the structure that is given."], "on_the_method": {"known_error": "We have no test on magnets or on bands as narrow as its electrons' and holes', whose masses depend strongly on the functional, and whose real carriers often hop as small polarons."}}, "run_times": {"this_property": ["r²SCAN single point with band energies, with its SCF unconverged, 4 runs (24 atoms, 80 k-points, spin-polarised): from 10 min (bands at 52 k-points) to 13 min (bands at 320 k-points) on 16 vCPUs (AMD EPYC), summing to 46 min.", "r²SCAN single point with band energies, 4 runs (24 atoms, 80 k-points, spin-polarised): from 45 min (bands at 270 k-points) to 65 min (bands at 320 k-points) on 16 vCPUs (AMD EPYC), summing to 3.6 h.", "BoltzTraP2, band interpolation and Boltzmann transport (24 atoms, 22 bands, 290 irreducible k-points): 7 s on 4 vCPUs (Intel Xeon).", "Together these used 69 vCPU-hours."]}}